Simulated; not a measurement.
{"series": "Guests making the same hops into vacancies of amorphous W₆₄B₂₀N₁₆: hop 4, between sites of W", "what_changes": "the guest", "about": "These values are gathered from the members' own records, and the series may have further members that aren't given here. A pair of members is compared in the methods that have both. The methods disagree on it if two put it in opposite orders, each by more than any stated margin, and it's otherwise too close to tell if one is within that margin. Signs are counted likewise. A percentage is null where the mean size is within the margin. Agreement between methods doesn't show that they're right.", "quantities": [{"quantity": "the energy of putting the guest on that site, against both elements, in eV", "methods_and_checks": ["Plane-wave PAW DFT, on paths that a learned potential proposed, in cells of 100 to 120 atoms that learned potentials quenched. The other methods are single points on them, and PBEsol's and RPBE's are scaled to their own volumes. This sort of host hasn't been checked. In metallic glasses, changes between guests in the main method's mean activation over the host's own atom missed those in measured activation energies of diffusion by 105% of their size. Sites differ, and one guest's barriers in one host scatter by a median 60% of their mean."], "members": [{"member": "Li", "r²SCAN": 1.06, "PBEsol": 1.1, "RPBE": 1.08}, {"member": "Be", "r²SCAN": 0.59, "PBEsol": 0.54, "RPBE": 0.55}, {"member": "B", "r²SCAN": 1.79, "PBEsol": 1.66, "RPBE": 1.7}, {"member": "Na", "r²SCAN": 3.9, "PBEsol": 4.03, "RPBE": 3.99}, {"member": "Mg", "r²SCAN": 1.76, "PBEsol": 1.79, "RPBE": 1.76}, {"member": "Al", "r²SCAN": 0.63, "PBEsol": 0.61, "RPBE": 0.64}, {"member": "Si", "r²SCAN": 1.0, "PBEsol": 0.73, "RPBE": 0.96}, {"member": "P", "r²SCAN": 1.52, "PBEsol": 1.25, "RPBE": 1.46}, {"member": "K", "note": "With no vacancy beside it, the guest slid 1.2 Å off the site.", "r²SCAN": 4.66, "PBEsol": 4.82, "RPBE": 4.88}, {"member": "Ti", "r²SCAN": -0.44, "PBEsol": -0.4, "RPBE": -0.33}, {"member": "V", "r²SCAN": -0.77, "PBEsol": -0.68, "RPBE": -0.64}, {"member": "Cr"}, {"member": "Mn"}, {"member": "Fe"}, {"member": "Co"}, {"member": "Ni"}, {"member": "Cu", "r²SCAN": 0.7, "PBEsol": 0.63, "RPBE": 0.76}, {"member": "Zn", "r²SCAN": 1.28, "PBEsol": 1.21, "RPBE": 1.36}, {"member": "Ga", "r²SCAN": 1.46, "PBEsol": 1.3, "RPBE": 1.49}, {"member": "Ge", "r²SCAN": 2.23, "PBEsol": 1.85, "RPBE": 2.11}, {"member": "Y", "r²SCAN": 2.22, "PBEsol": 2.01, "RPBE": 1.97}, {"member": "Zr", "r²SCAN": 0.61, "PBEsol": 0.54, "RPBE": 0.47}, {"member": "Nb", "r²SCAN": 0.14, "PBEsol": 0.19, "RPBE": 0.14}, {"member": "Mo", "r²SCAN": -0.18, "PBEsol": -0.18, "RPBE": -0.18}, {"member": "Ru", "r²SCAN": -0.79, "PBEsol": -0.74, "RPBE": -0.71}, {"member": "Rh", "r²SCAN": -0.79, "PBEsol": -0.81, "RPBE": -0.71}, {"member": "Pd", "r²SCAN": 0.22, "PBEsol": 0.04, "RPBE": 0.22}, {"member": "Ag", "r²SCAN": 2.36, "PBEsol": 2.06, "RPBE": 2.3}, {"member": "In", "r²SCAN": 3.16, "PBEsol": 3.01, "RPBE": 3.23}, {"member": "Sn", "r²SCAN": 3.41, "PBEsol": 3.17, "RPBE": 3.33}, {"member": "Sb", "r²SCAN": 4.1, "PBEsol": 3.68, "RPBE": 3.89}, {"member": "La", "note": "With no vacancy beside it, the guest slid 1.3 Å off the site.", "r²SCAN": 1.0, "PBEsol": 1.05, "RPBE": 0.86}, {"member": "Hf", "r²SCAN": 0.65, "PBEsol": 0.67, "RPBE": 0.71}, {"member": "Ta", "r²SCAN": 0.04, "PBEsol": 0.12, "RPBE": 0.09}, {"member": "Re", "r²SCAN": -0.59, "PBEsol": -0.51, "RPBE": -0.5}, {"member": "Ir", "r²SCAN": -0.91, "PBEsol": -0.86, "RPBE": -0.82}, {"member": "Pt", "r²SCAN": -0.35, "PBEsol": -0.42, "RPBE": -0.3}, {"member": "Au", "r²SCAN": 1.73, "PBEsol": 1.45, "RPBE": 1.67}, {"member": "Bi", "r²SCAN": 5.78, "PBEsol": 5.23, "RPBE": 5.35}]}, {"quantity": "the guest's binding to the vacancy, positive where they attract, in eV", "methods_and_checks": ["Plane-wave PAW DFT, on paths that a learned potential proposed, in cells of 100 to 120 atoms that learned potentials quenched. The other methods are single points on them, and PBEsol's and RPBE's are scaled to their own volumes. This sort of host hasn't been checked. In metallic glasses, changes between guests in the main method's mean activation over the host's own atom missed those in measured activation energies of diffusion by 105% of their size. Sites differ, and one guest's barriers in one host scatter by a median 60% of their mean."], "members": [{"member": "Li", "note": "The pair falls from its start with hardly any barrier, so that is no resting place."}, {"member": "Be", "r²SCAN": -0.15, "PBEsol": -0.21, "RPBE": -0.15}, {"member": "B", "note": "The pair falls from its start with hardly any barrier, so that is no resting place."}, {"member": "Na", "note": "The guest's places with and without the vacancy are 1.1 Å apart, so the difference between two sites might count as binding."}, {"member": "Mg", "note": "The pair falls from its start with hardly any barrier, so that is no resting place."}, {"member": "Al", "note": "The guest's places with and without the vacancy are 1.1 Å apart, so the difference between two sites might count as binding."}, {"member": "Si", "note": "The guest's places with and without the vacancy are 1.2 Å apart, so the difference between two sites might count as binding."}, {"member": "P", "note": "The guest's places with and without the vacancy are 1.5 Å apart, so the difference between two sites might count as binding."}, {"member": "K", "note": "The guest's places with and without the vacancy are 1.9 Å apart, so the difference between two sites would count as binding."}, {"member": "Ti", "note": "Its record lists a doubt.", "r²SCAN": 0.55, "PBEsol": 0.55, "RPBE": 0.53}, {"member": "V", "r²SCAN": -0.13, "PBEsol": -0.17, "RPBE": -0.13}, {"member": "Cr"}, {"member": "Mn"}, {"member": "Fe"}, {"member": "Co"}, {"member": "Ni"}, {"member": "Cu", "r²SCAN": -0.09, "PBEsol": -0.15, "RPBE": -0.06}, {"member": "Zn", "note": "The guest's places with and without the vacancy are 2.4 Å apart, so the difference between two sites would count as binding."}, {"member": "Ga", "note": "The guest's places with and without the vacancy are 2.5 Å apart, so the difference between two sites would count as binding."}, {"member": "Ge", "note": "The guest's places with and without the vacancy are 1.2 Å apart, so the difference between two sites might count as binding."}, {"member": "Y", "note": "The guest's places with and without the vacancy are 1.3 Å apart, so the difference between two sites might count as binding."}, {"member": "Zr", "note": "The guest's places with and without the vacancy are 1.2 Å apart, so the difference between two sites might count as binding."}, {"member": "Nb", "r²SCAN": 0.79, "PBEsol": 0.78, "RPBE": 0.71}, {"member": "Mo", "r²SCAN": -0.02, "PBEsol": -0.03, "RPBE": -0.03}, {"member": "Ru", "r²SCAN": -0.31, "PBEsol": -0.35, "RPBE": -0.28}, {"member": "Rh", "r²SCAN": -0.21, "PBEsol": -0.26, "RPBE": -0.18}, {"member": "Pd", "r²SCAN": -0.01, "PBEsol": -0.03, "RPBE": 0.02}, {"member": "Ag", "note": "The guest's places with and without the vacancy are 2.4 Å apart, so the difference between two sites would count as binding."}, {"member": "In", "note": "The guest's places with and without the vacancy are 2.3 Å apart, so the difference between two sites would count as binding."}, {"member": "Sn", "note": "The guest's places with and without the vacancy are 2.4 Å apart, so the difference between two sites would count as binding."}, {"member": "Sb", "note": "The guest's places with and without the vacancy are 2.4 Å apart, so the difference between two sites would count as binding."}, {"member": "La", "note": "The guest's places with and without the vacancy are 2.0 Å apart, so the difference between two sites would count as binding."}, {"member": "Hf", "r²SCAN": 1.58, "PBEsol": 1.64, "RPBE": 1.52}, {"member": "Ta", "r²SCAN": 0.68, "PBEsol": 0.7, "RPBE": 0.65}, {"member": "Re", "r²SCAN": -0.29, "PBEsol": -0.37, "RPBE": -0.28}, {"member": "Ir", "r²SCAN": -0.16, "PBEsol": -0.18, "RPBE": -0.12}, {"member": "Pt", "r²SCAN": 0.03, "PBEsol": 0.0, "RPBE": 0.06}, {"member": "Au", "r²SCAN": 0.39, "PBEsol": 0.35, "RPBE": 0.4}, {"member": "Bi", "note": "The guest's places with and without the vacancy are 2.3 Å apart, so the difference between two sites would count as binding."}]}, {"quantity": "the hop's barrier, in eV", "methods_and_checks": ["Plane-wave PAW DFT, on paths that a learned potential proposed, in cells of 100 to 120 atoms that learned potentials quenched. The other methods are single points on them, and PBEsol's and RPBE's are scaled to their own volumes. This sort of host hasn't been checked. In metallic glasses, changes between guests in the main method's mean activation over the host's own atom missed those in measured activation energies of diffusion by 105% of their size. Sites differ, and one guest's barriers in one host scatter by a median 60% of their mean."], "members": [{"member": "Li", "note": "The guest hardly rests at its start, as its path rises by under 0.05 eV, on the band or in the single points."}, {"member": "Be", "r²SCAN": 0.14, "PBEsol": 0.07, "RPBE": 0.1}, {"member": "B", "note": "The guest hardly rests at its start, as its path rises by under 0.05 eV, on the band or in the single points."}, {"member": "Na", "note": "From both sites the guest relaxed to within 1 Å of one place, so it makes no hop between them."}, {"member": "Mg", "note": "The guest hardly rests at its start, as its path rises by under 0.05 eV, on the band or in the single points."}, {"member": "Al", "note": "Its record lists a doubt.", "r²SCAN": 0.06, "PBEsol": 0.06, "RPBE": 0.05}, {"member": "Si", "r²SCAN": 0.06, "PBEsol": -0.01, "RPBE": 0.02}, {"member": "P", "r²SCAN": 0.1, "PBEsol": 0.09, "RPBE": 0.1}, {"member": "K", "note": "From both sites the guest relaxed to within 1 Å of one place, so it makes no hop between them."}, {"member": "Ti", "note": "Its record lists a doubt.", "r²SCAN": 0.11, "PBEsol": 0.1, "RPBE": 0.13}, {"member": "V", "r²SCAN": 0.49, "PBEsol": 0.41, "RPBE": 0.42}, {"member": "Cr"}, {"member": "Mn"}, {"member": "Fe"}, {"member": "Co"}, {"member": "Ni"}, {"member": "Cu", "r²SCAN": 0.29, "PBEsol": 0.27, "RPBE": 0.26}, {"member": "Zn", "note": "From both sites the guest relaxed to within 1 Å of one place, so it makes no hop between them."}, {"member": "Ga", "note": "From both sites the guest relaxed to within 1 Å of one place, so it makes no hop between them."}, {"member": "Ge", "note": "The guest hardly rests at its start, as its path rises by under 0.05 eV, on the band or in the single points."}, {"member": "Y", "note": "From both sites the guest relaxed to within 1 Å of one place, so it makes no hop between them."}, {"member": "Zr", "note": "From both sites the guest relaxed to within 1 Å of one place, so it makes no hop between them."}, {"member": "Nb", "r²SCAN": 0.13, "PBEsol": 0.1, "RPBE": 0.17}, {"member": "Mo", "r²SCAN": 0.44, "PBEsol": 0.37, "RPBE": 0.43}, {"member": "Ru", "r²SCAN": 1.03, "PBEsol": 0.91, "RPBE": 0.91}, {"member": "Rh", "r²SCAN": 0.84, "PBEsol": 0.77, "RPBE": 0.73}, {"member": "Pd", "r²SCAN": 0.42, "PBEsol": 0.41, "RPBE": 0.37}, {"member": "Ag", "note": "From both sites the guest relaxed to within 1 Å of one place, so it makes no hop between them."}, {"member": "In", "note": "From both sites the guest relaxed to within 1 Å of one place, so it makes no hop between them."}, {"member": "Sn", "note": "From both sites the guest relaxed to within 1 Å of one place, so it makes no hop between them."}, {"member": "Sb", "note": "From both sites the guest relaxed to within 1 Å of one place, so it makes no hop between them."}, {"member": "La", "note": "From both sites the guest relaxed to within 1 Å of one place, so it makes no hop between them."}, {"member": "Hf", "note": "From both sites the guest relaxed to within 1 Å of one place, so it makes no hop between them."}, {"member": "Ta", "r²SCAN": 0.22, "PBEsol": 0.17, "RPBE": 0.24}, {"member": "W", "r²SCAN": 0.58, "PBEsol": 0.49, "RPBE": 0.55}, {"member": "Re", "r²SCAN": 0.96, "PBEsol": 0.77, "RPBE": 0.86}, {"member": "Ir", "r²SCAN": 1.05, "PBEsol": 0.99, "RPBE": 0.95}, {"member": "Pt", "r²SCAN": 0.59, "PBEsol": 0.55, "RPBE": 0.52}, {"member": "Au", "r²SCAN": 0.1, "PBEsol": 0.09, "RPBE": 0.06}, {"member": "Bi", "note": "From both sites the guest relaxed to within 1 Å of one place, so it makes no hop between them."}]}, {"quantity": "the energy of forming the vacancy beside the guest and making the hop, over that for the host's own atom, in eV", "methods_and_checks": ["Plane-wave PAW DFT, on paths that a learned potential proposed, in cells of 100 to 120 atoms that learned potentials quenched. The other methods are single points on them, and PBEsol's and RPBE's are scaled to their own volumes. This sort of host hasn't been checked. In metallic glasses, changes between guests in the main method's mean activation over the host's own atom missed those in measured activation energies of diffusion by 105% of their size. Sites differ, and one guest's barriers in one host scatter by a median 60% of their mean."], "members": [{"member": "Li", "note": "The guest hardly rests at its start, as its path rises by under 0.05 eV, on the band or in the single points."}, {"member": "Be", "r²SCAN": -0.3, "PBEsol": -0.21, "RPBE": -0.31}, {"member": "B", "note": "The guest hardly rests at its start, as its path rises by under 0.05 eV, on the band or in the single points."}, {"member": "Na", "note": "From both sites the guest relaxed to within 1 Å of one place, so it makes no hop between them."}, {"member": "Mg", "note": "The guest hardly rests at its start, as its path rises by under 0.05 eV, on the band or in the single points."}, {"member": "Al", "note": "The guest's places with and without the vacancy are 1.1 Å apart, so the difference between two sites might count as binding."}, {"member": "Si", "note": "The guest's places with and without the vacancy are 1.2 Å apart, so the difference between two sites might count as binding."}, {"member": "P", "note": "The guest's places with and without the vacancy are 1.5 Å apart, so the difference between two sites might count as binding."}, {"member": "K", "note": "From both sites the guest relaxed to within 1 Å of one place, so it makes no hop between them."}, {"member": "Ti", "note": "Its record lists a doubt.", "r²SCAN": -1.03, "PBEsol": -0.94, "RPBE": -0.95}, {"member": "V", "r²SCAN": 0.03, "PBEsol": 0.09, "RPBE": -0.01}, {"member": "Cr"}, {"member": "Mn"}, {"member": "Fe"}, {"member": "Co"}, {"member": "Ni"}, {"member": "Cu", "r²SCAN": -0.2, "PBEsol": -0.07, "RPBE": -0.23}, {"member": "Zn", "note": "From both sites the guest relaxed to within 1 Å of one place, so it makes no hop between them."}, {"member": "Ga", "note": "From both sites the guest relaxed to within 1 Å of one place, so it makes no hop between them."}, {"member": "Ge", "note": "The guest hardly rests at its start, as its path rises by under 0.05 eV, on the band or in the single points."}, {"member": "Y", "note": "From both sites the guest relaxed to within 1 Å of one place, so it makes no hop between them."}, {"member": "Zr", "note": "From both sites the guest relaxed to within 1 Å of one place, so it makes no hop between them."}, {"member": "Nb", "r²SCAN": -1.24, "PBEsol": -1.17, "RPBE": -1.1}, {"member": "Mo", "r²SCAN": -0.12, "PBEsol": -0.09, "RPBE": -0.09}, {"member": "Ru", "r²SCAN": 0.76, "PBEsol": 0.77, "RPBE": 0.64}, {"member": "Rh", "r²SCAN": 0.47, "PBEsol": 0.53, "RPBE": 0.36}, {"member": "Pd", "r²SCAN": -0.16, "PBEsol": -0.04, "RPBE": -0.21}, {"member": "Ag", "note": "From both sites the guest relaxed to within 1 Å of one place, so it makes no hop between them."}, {"member": "In", "note": "From both sites the guest relaxed to within 1 Å of one place, so it makes no hop between them."}, {"member": "Sn", "note": "From both sites the guest relaxed to within 1 Å of one place, so it makes no hop between them."}, {"member": "Sb", "note": "From both sites the guest relaxed to within 1 Å of one place, so it makes no hop between them."}, {"member": "La", "note": "From both sites the guest relaxed to within 1 Å of one place, so it makes no hop between them."}, {"member": "Hf", "note": "From both sites the guest relaxed to within 1 Å of one place, so it makes no hop between them."}, {"member": "Ta", "r²SCAN": -1.05, "PBEsol": -1.02, "RPBE": -0.97}, {"member": "Re", "r²SCAN": 0.67, "PBEsol": 0.65, "RPBE": 0.59}, {"member": "Ir", "r²SCAN": 0.63, "PBEsol": 0.68, "RPBE": 0.52}, {"member": "Pt", "r²SCAN": -0.03, "PBEsol": 0.06, "RPBE": -0.09}, {"member": "Au", "r²SCAN": -0.87, "PBEsol": -0.74, "RPBE": -0.89}, {"member": "Bi", "note": "From both sites the guest relaxed to within 1 Å of one place, so it makes no hop between them."}]}]}